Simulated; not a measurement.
{"formula": "Rb3NpO4(OH)2·3H2O", "space_group": "C2/c", "property": "dielectric response", "method": {"name": "r²SCAN perturbation theory, at 0 K", "program": "dft", "known_error": "In our tests against measurements, in r²SCAN, electronic permittivities under 5, in transition metals' compounds, were typically 10% off (4 crystals), and static ones under 20 were 4% off (85, mostly measured at room temperature), but no tested crystal was molecular or hydrogen-bonded or had Pa or a heavier actinide."}, "notes": ["Harmonic stretches of bonds to H lie several per cent above the real ones.", "Any group that turns in the real crystal, and would add to the static permittivity, is held here in one orientation.", "The indices and the reflectance, at normal incidence, hold well below the gap and above the vibrations, and the polarisability is by Clausius and Mossotti's relation. A single permittivity is a mean over directions, and the single index and the reflectance follow from the mean electronic permittivity. The principal indices are listed lowest first, and the birefringence is their spread.", "Tensors have x along a and y in the plane of a and b, and a Born tensor is that of the atom at its site's listed position, with a row for each direction of the field. An element's sites are numbered in the structure's order.", "The listed frequencies are harmonic, at Γ and transverse, with each degenerate set given once. Stability away from Γ wasn't calculated.", "The values leave out spin–orbit coupling.", "The remaining notes are on the crystal's structure and ground state.", "Where empty 5f levels set the gap, that in r²SCAN can be far narrower than a hybrid functional's, and we haven't tested it against measurement.", "With spin–orbit coupling a gap in r²SCAN is usually too narrow, so it needn't be nearer the real one than the gap without."], "structure": {"cell": {"a": 12.204, "b": 11.001, "c": 7.824, "beta": 92.11}, "sites": [["Rb", "4e", 0, 0.0612, 0.25], ["Rb", "8f", 0.2, 0.4081, 0.4575], ["Np", "4c", 0.25, 0.25, 0], ["O", "4e", 0, 0.5126, 0.25], ["O", "8f", 0.0744, 0.3458, 0.9959], ["O", "8f", 0.0766, 0.1764, 0.5715], ["O", "8f", 0.1872, 0.117, 0.876], ["O", "8f", 0.2211, 0.1745, 0.2079], ["H", "8f", 0.0179, 0.2388, 0.5568], ["H", "8f", 0.0299, 0.4313, 0.842], ["H", "8f", 0.0561, 0.3896, 0.0987], ["H", "8f", 0.1028, 0.1764, 0.6909]], "relaxed_in": "r²SCAN", "starting_structure": "a calculated one from the Materials Project"}, "values": {"static_permittivity": 7.3, "electronic_permittivity": 2.62, "ionic_permittivity": 4.68, "refractive_index": 1.62, "principal_refractive_indices": [1.574, 1.62, 1.659], "birefringence": 0.084, "reflectance_below_the_gap": 0.056, "electronic_polarisability_Å3_per_formula_unit": 22.0, "static_permittivity_tensor": [[7.21, 0, 0.2], [0, 7.3, 0], [0.2, 0, 7.38]], "electronic_permittivity_tensor": [[2.51, 0, 0.09], [0, 2.63, 0], [0.09, 0, 2.71]], "born_charges_e": [{"site": "Rb1", "mean": 1.34, "tensor": [[1.41, 0, 0.02], [0, 1.38, 0], [-0.05, 0, 1.22]]}, {"site": "Rb2", "mean": 1.28, "tensor": [[1.15, -0.07, -0.03], [-0.06, 1.33, 0.04], [-0.02, 0.03, 1.37]]}, {"site": "Np", "mean": 4.32, "tensor": [[3.49, 0.53, 0.08], [0.55, 4.5, -0.01], [0.25, 0.23, 4.98]]}, {"site": "O1", "mean": -1.45, "tensor": [[-1.1, 0, -0.39], [0, -1.42, 0], [-0.28, 0, -1.83]]}, {"site": "O2", "mean": -1.5, "tensor": [[-1.94, 0.34, -0.21], [0.4, -1.47, 0.05], [-0.22, 0.09, -1.1]]}, {"site": "O3", "mean": -1.21, "tensor": [[-1.43, 0.33, -0.34], [0.18, -1.04, 0.1], [-0.34, 0.25, -1.17]]}, {"site": "O4", "mean": -1.54, "tensor": [[-1.14, -0.48, -0.53], [-0.52, -1.95, -0.78], [-0.61, -0.86, -1.53]]}, {"site": "O5", "mean": -1.44, "tensor": [[-0.83, -0.15, 0.33], [-0.19, -1.17, 0.82], [0.38, 0.83, -2.33]]}, {"site": "H1", "mean": 0.64, "tensor": [[0.95, -0.6, 0.26], [-0.41, 0.68, -0.21], [0.26, -0.25, 0.31]]}, {"site": "H2", "mean": 0.7, "tensor": [[0.46, -0.36, 0.48], [-0.29, 0.65, -0.61], [0.35, -0.51, 1.0]]}, {"site": "H3", "mean": 0.43, "tensor": [[0.3, -0.16, -0.21], [-0.12, 0.52, 0.26], [-0.15, 0.21, 0.46]]}, {"site": "H4", "mean": 0.54, "tensor": [[0.59, -0.08, 0.39], [0.06, 0.23, 0.03], [0.39, -0.19, 0.81]]}], "infrared_active_frequencies_cm-1": [43, 46, 52, 56, 62, 65, 77, 78, 81, 83, 91, 92, 113, 124, 127, 135, 151, 169, 180, 185, 195, 202, 217, 252, 272, 275, 290, 302, 310, 315, 326, 331, 338, 344, 398, 628, 635, 658, 677, 702, 731, 735, 763, 768, 778, 852, 853, 923, 931, 956, 981, 1032, 1608, 1645, 1739, 2850, 2941, 3105, 3113, 3511, 3514, 3619, 3649], "permittivity_that_each_adds": [0.06, 0.08, 0.08, 0.19, 0.15, 0.44, 0.25, 0.03, 0.5, 0.52, 0.43, 0.06, 0.03, 0.05, 0.33, 0.07, 0.02, 0.17, 0.02, 0.01, 0.02, 0.0, 0.01, 0.04, 0.1, 0.03, 0.0, 0.01, 0.0, 0.02, 0.27, 0.07, 0.0, 0.02, 0.04, 0.0, 0.13, 0.07, 0.01, 0.08, 0.07, 0.02, 0.04, 0.03, 0.01, 0.0, 0.0, 0.0, 0.0, 0.0, 0.0, 0.02, 0.0, 0.0, 0.0, 0.02, 0.02, 0.02, 0.0, 0.0, 0.01, 0.0, 0.0], "other_optical_frequencies_cm-1": [43, 49, 58, 60, 63, 69, 72, 74, 80, 89, 105, 107, 113, 117, 128, 140, 162, 165, 189, 198, 202, 211, 212, 218, 283, 299, 300, 324, 348, 350, 358, 379, 508, 533, 626, 664, 681, 716, 722, 750, 751, 764, 793, 816, 944, 946, 980, 1048, 1092, 1608, 1648, 1752, 2863, 2906, 3112, 3121, 3515, 3526, 3623, 3644], "highest_polar_longitudinal_frequency_cm-1": 3653}, "ground_state": {"method": "r²SCAN", "program": "dft", "energy_above_hull_meV_per_atom": 0, "magnetic_order": "none"}, "notes_on_the_results": {"notes": ["Of the 4.68 that the ions add to the mean permittivity, 0.52 comes from the vibration at 83 cm⁻¹ (kinetic energy 64% Rb, 25% Np and 11% O), 0.50 from that at 81 cm⁻¹ (63% Rb and 28% Np) and 0.44 from that at 65 cm⁻¹ (73% Rb, 14% O and 11% Np). The lowest vibration that adds 0.1 or more is at 56 cm⁻¹ (93% Rb), and adds 0.19. The polar vibrations' mean frequency, weighted by what each adds and taken over inverse squares, is 90 cm⁻¹. That leaves out those under 46 cm⁻¹, which together add only 0.06.", "The lowest optical vibration's kinetic energy is 61% Rb and 39% O, and the highest one's 94% H.", "The structure's symmetry forbids piezoelectricity."]}, "run_times": {"this_property": ["r²SCAN DFPT Γ-point phonons, permittivity and Born charges with their ground state (42 atoms, 30 k-points, 60-point k-mesh for the field's response in a reduced basis): 50 min on 16 vCPUs (Intel Xeon)."]}}